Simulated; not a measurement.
{"formula": "V2O5", "space_group": "C2/m", "property": "point defect", "of": {"defect": "Mo on V's site"}, "method": {"name": "HSE06 supercell at one k-point, with the atoms held where r²SCAN+rVV10 left them after a search in PBEsol, and corrected for its size", "program": "VASP 6.6.1, with our DFT code for the band gap and the permittivities, and pydefect 0.10.1 for the correction", "known_error": "Twenty donors' levels were 0.13 eV from measured ones on average, but the eight deeper than 0.1 eV were 0.3 off and the worst 1.2."}, "notes": ["Charges from +1 to −1 were calculated, in a supercell of 70 atoms whose images lie 10.4 Å apart. There, at one mean-value k-point, away from Γ, VASP relaxed eight defect structures with PBEsol, and then, with r²SCAN+rVV10, the best at each charge that the defect held. A relaxation stops, often at its first step in the second functional, once it is predicted to gain under 4 meV more in the first or 8 meV in the second, and that gain is counted. One that runs out of steps may have up to 50 meV left. The size correction (after Kumagai and Oba) uses a static permittivity of 5 to 25 by axis.", "Only the nearest neighbours are listed, so longer bonds may be left out.", "In such a compound of V, HSE06's gap may be too wide as well as too narrow, and the levels' depths err with it.", "The remaining notes are on the crystal's structure and ground state.", "The gap in r²SCAN+rVV10 is typically 20 to 30% too narrow, by our tests."], "caution": "Some of these results are doubtful; see the notes after them.", "values": {"host_band_gap_eV": 3.14, "stable_charges": [1, 0], "further_charges_may_be_stable": true, "transition_levels": [{"charges": "+1/0", "above_valence_band_eV": 2.29, "below_conduction_band_eV": 0.85}]}, "structure": {"cell": {"a": 11.509, "b": 3.539, "c": 4.241, "beta": 90.38}, "sites": [["V", "4i", 0.1483, 0, 0.1091], ["O", "2a", 0, 0, 0], ["O", "4i", 0.1467, 0, 0.4811], ["O", "4i", 0.3186, 0, 0.9988]], "relaxed_in": "r²SCAN+rVV10", "starting_structure": "a calculated one from the Materials Project"}, "ground_state": {"method": "r²SCAN+rVV10", "program": "our DFT code", "energy_above_hull_meV_per_atom": 15, "magnetic_order": "none"}, "notes_on_the_results": {"notes": ["VASP then ran HSE06 on three of the defect's structures and on the perfect cell, with the atoms held. Those are the states that were stable in r²SCAN or might become so, and the hybrid hasn't tested any other charge. The valence-band top is the perfect cell's highest level, moved by r²SCAN's step from its k-point to the true top, and the gap of 3.1 eV is HSE06's by our DFT code.", "As the Fermi level rises through the gap, the defect's charge goes from +1 to 0. (+1/0) lies 2.29 eV above the valence-band top and 0.85 eV below the conduction-band bottom. No negative state was found to be stable in the gap (but no starting structure put a second electron into the first one's distortion).", "Counting from the valence-band top, the study from r²SCAN+rVV10's energies, in the same gap, has (+1/0) at 2.53 eV. That study's energy at a charge of 0 isn't plain r²SCAN's, whose self-interaction tends to spread a carrier. The trapped electron's energy is taken from its orbital, as calculated in the same structure without that carrier.", "At a charge of +1, it has 4 O at 1.67 to 1.89 Å, where V had 4 O at 1.58 to 1.87 Å. At a charge of 0, with one unpaired electron and 66% of the atoms' spin on one V, it has 4 O at 1.67 to 1.91 Å, where V had 4 O at 1.58 to 1.87 Å.", "At a charge of 0, HSE06 leaves a force of 1.6 eV/Å, net of any in the perfect cell, on an atom, so that state might gain up to some tenths of an eV by relaxing. With self-interaction taken out, the study in r²SCAN traps an electron 0.61 eV from the conduction-band bottom, at a charge of 0. Methods can differ by half an eV or more on such a carrier, even on one structure.", "Where Mo has a partly filled d or f shell, its levels are less sure, since its structures and spins are r²SCAN's, and a hybrid too can misplace such a shell. At a charge of −1 the extra electrons spread widely from each of the search's usual starting structures that settled in PBEsol, whose conduction band lies too low. So four distorted starting structures were relaxed again at a k-point where that band lies 0.13 eV higher. None gave a settled structure with those electrons localised in the gap. A DX centre isn't ruled out.", "The remaining notes are on the crystal's structure and ground state.", "The crystal's relaxation began in space group P-1 with 14 atoms in the primitive cell, and ended within 0.03 Å of the higher symmetry of space group C2/m.", "The crystal lies 15 meV per atom above another structure of this formula, one from our own calculations in space group P4/n."]}, "run_times": {"this_property": ["Our DFT code, r²SCAN single point, 2 runs (7 atoms): 4 s (120 k-points) and 8 s (480 k-points) on 4 vCPUs (AMD EPYC).", "Our DFT code, r²SCAN single point with band energies, 3 runs (7 atoms): from 4 s (192 k-points, bands at 4 k-points) to 7 s (120 k-points, bands at 165 k-points) on 4 vCPUs, summing to 16 s.", "Our DFT code, HSE06 single point with band energies (7 atoms, 120 k-points, bands at 3 k-points): 30 s on 16 vCPUs (AMD EPYC).", "Our DFT code, r²SCAN DFPT Γ-point phonons, permittivity and Born charges with their ground state (7 atoms, 200 k-points, further k-points of its own for the field's response): 40 s on 4 vCPUs (Intel Xeon 6975P-C).", "pydefect, finite-size charge corrections, 16 runs: 2 to 3 s each on 4 vCPUs, summing to 35 s.", "Its runs, timed or not, include those on the perfect crystal, and the semilocal search for the defect's structures."]}}